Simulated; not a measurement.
{"material": "amorphous Si₄₇C₃₀N₁₇H₆ at 2.497 g/cm³", "family": "covalent amorphous films", "design": {"base": "Si", "second": "H", "second_percent": 6, "third": "N", "third_percent": 17, "fourth": "C", "fourth_percent": 30, "packing": 94}, "nominal_atomic_percent": {"C": 30.0, "H": 6.0, "N": 17.0, "Si": 47.0}, "method": "One cell of this glass, which learned potentials quenched from the melt and DFT then relaxed. One cell's values scatter about the glass's. Springs hindered gas molecules from forming while it was hot, and where there is Si they also hinder any O from bonding to C or H. The density is an input. So fast a quench leaves far more dangling bonds than a real film has, and the composition may really crystallise or unmix. VASP then calculated the cells in r²SCAN+rVV10 at one k-point, without spin. A learned potential proposes how the ions follow a strain or a field, and directions in which it slides are pinned. That can leave one cell's modulus a fifth too high. The moduli are Voigt's averages, an upper bound. Neighbours are counted within 0.4 Å of the sum of their covalent radii but not across four-membered rings, and their means are over the atoms other than hydrogen. The mean bond length averages each kind of bond's median, and leaves out bonds to hydrogen. The formation energy is from the elements' crystals and molecules, with no correction. The electrons' responses are plain r²SCAN's. The spectrum is of independent electrons on a finer mesh, with the empty bands raised by HSE06's shift. The index is at 633 nm, from ε∞ in a finite field, with that spectrum's dispersion.", "check_against_measurements": {"summary": "Against measurements on deposited films, at their measured densities, this method's mean error, and its root-mean-square error in a change, were: Young's modulus 15% high and 31% (9 cases, and 4 with no value); index 31% high and 76% (10 cases, and 7 with no value); dielectric constant κ 4% low and 23% (13 cases, and 1 with no value). Over amorphous materials of all sorts, they were 1% high and 2% for 50 bond lengths, and 1% high and 13% for 53 coordination numbers. The index did no better than predicting no change. No formation energy or thermal conductivity was compared.", "properties": {"Young's modulus": {"bar": "missed, with an error in a change of 31%, against a bar of 22% and 143% for predicting no change", "least_change_taken_as_resolved": "37%"}, "dielectric constant κ": {"bar": "missed, with an error in a change of 23%, against a bar of 15% and 40% for predicting no change", "least_change_taken_as_resolved": "27%"}, "mean bond length": {"bar": "missed, with an error in a change of 2.7% among films, against a bar of 2% and 22% for predicting no change", "least_change_taken_as_resolved": "4%"}, "mean coordination number": {"bar": "missed, with an error in a change of 13% (15% among films), against a bar of 10% and 69% for predicting no change", "least_change_taken_as_resolved": "17%"}}, "failed": {"refractive index": "an error in a change of 76%, against a bar of 3.5% and 18% for predicting no change"}}, "atoms_in_the_cell": {"C": 32, "H": 6, "N": 18, "Si": 50}, "density_g_per_cm3": 2.497, "youngs_modulus_gpa": 207.76, "mean_coordination": 3.71, "mean_bond_length_angstrom": 1.899, "formation_energy_ev_per_atom": -0.137, "pressure_gpa": -11.681, "static_dielectric_constant": 10.701, "refractive_index": 2.615, "bulk_modulus_gpa": 97.372, "shear_modulus_gpa": 90.773, "electronic_dielectric_constant": 6.289, "hse06_gap_between_levels_at_gamma_ev": 1.316, "failures": [], "structure_from_the_learned_potential": {"cubic_cell_side_angstrom": 11.082, "positions_angstrom": {"C": [[8.653, 7.058, 7.702], [3.169, 0.814, 10.234], [9.215, 4.206, 9.138], [6.484, 0.356, 6.79], [3.778, 3.972, 1.908], [9.788, 7.922, 4.894], [2.423, 7.786, 5.921], [4.566, 6.878, 3.519], [8.845, 3.147, 2.946], [6.532, 1.105, 3.795], [6.48, 8.097, 0.59], [5.998, 10.99, 9.886], [0.083, 5.812, 5.922], [5.091, 10.613, 1.64], [1.763, 10.861, 5.839], [0.139, 0.332, 0.031], [9.385, 10.205, 6.837], [5.973, 8.605, 8.5], [7.712, 6.425, 3.089], [3.609, 2.161, 7.41], [6.383, 3.676, 7.1], [3.21, 2.28, 4.305], [8.387, 0.379, 1.169], [4.408, 8.112, 2.5], [6.887, 9.105, 4.357], [0.357, 8.585, 7.598], [5.939, 4.206, 4.102], [5.105, 3.219, 9.98], [8.805, 6.291, 11.055], [3.823, 10.149, 7.661], [8.916, 9.265, 9.959], [4.173, 10.364, 4.619]], "H": [[4.05, 6.543, 0.115], [4.32, 5.046, 8.237], [11.032, 7.936, 11.076], [0.241, 5.734, 10.069], [10.87, 10.947, 2.499], [1.757, 6.203, 8.259]], "N": [[6.05, 5.119, 1.255], [6.587, 5.86, 8.894], [0.982, 3.972, 3.387], [10.569, 5.904, 2.969], [9.663, 4.026, 7.712], [3.735, 4.912, 5.731], [1.095, 0.416, 8.239], [1.502, 2.03, 1.706], [10.77, 3.894, 0.783], [9.004, 1.047, 9.019], [3.86, 9.05, 10.592], [2.257, 10.731, 2.773], [9.072, 10.919, 3.996], [9.439, 8.646, 1.963], [6.422, 2.203, 0.988], [8.512, 4.857, 5.368], [6.127, 6.562, 6.036], [8.648, 1.966, 5.977]], "Si": [[3.81, 9.886, 2.841], [8.327, 2.343, 1.18], [8.817, 9.525, 5.08], [5.135, 3.7, 0.746], [1.394, 0.732, 9.879], [5.213, 2.427, 4.378], [9.388, 11.064, 10.474], [0.321, 10.415, 7.03], [2.83, 3.349, 5.993], [9.435, 7.235, 3.188], [9.575, 8.062, 0.221], [3.943, 8.691, 8.856], [9.327, 10.384, 2.363], [3.689, 2.262, 9.313], [6.374, 1.796, 10.25], [5.622, 4.452, 8.631], [0.849, 5.537, 4.145], [6.701, 7.12, 7.634], [9.557, 8.711, 8.128], [1.085, 0.383, 1.697], [6.941, 9.187, 10.097], [0.761, 2.623, 0.228], [6.094, 9.034, 2.195], [0.35, 4.442, 7.17], [6.002, 10.707, 4.926], [6.45, 0.717, 1.957], [4.959, 5.116, 2.734], [2.06, 7.613, 7.846], [3.16, 9.531, 5.954], [8.398, 0.65, 7.246], [7.764, 4.62, 3.782], [5.474, 2.048, 6.665], [2.643, 0.493, 7.389], [7.251, 6.38, 1.17], [10.181, 4.988, 10.64], [10.559, 4.176, 2.509], [4.413, 10.699, 10.893], [8.375, 1.525, 4.26], [8.499, 2.57, 9.818], [2.671, 0.458, 4.377], [3.1, 6.364, 4.814], [9.355, 6.291, 6.021], [0.454, 7.676, 5.907], [2.422, 3.112, 2.78], [4.553, 7.84, 0.584], [8.345, 3.612, 6.571], [6.293, 7.29, 4.401], [8.274, 5.873, 9.229], [5.537, 4.879, 5.801], [5.632, 10.42, 8.058]]}}, "structure_relaxed_by_dft": {"cubic_cell_side_angstrom": 11.082, "positions_angstrom": {"C": [[8.653, 7.062, 7.709], [3.161, 0.813, 10.229], [9.209, 4.224, 9.146], [6.486, 0.365, 6.787], [3.759, 3.956, 1.878], [9.801, 7.922, 4.909], [2.401, 7.783, 5.931], [4.55, 6.87, 3.519], [8.854, 3.137, 2.935], [6.552, 1.114, 3.787], [6.477, 8.1, 0.585], [5.992, 10.996, 9.872], [0.094, 5.808, 5.973], [5.086, 10.615, 1.633], [1.751, 10.865, 5.831], [0.159, 0.144, 0.026], [9.374, 10.202, 6.835], [5.962, 8.604, 8.493], [7.701, 6.441, 3.081], [3.604, 2.153, 7.39], [6.367, 3.668, 7.083], [3.226, 2.279, 4.296], [8.406, 0.366, 1.161], [4.388, 8.108, 2.5], [6.899, 9.111, 4.339], [0.358, 8.598, 7.609], [5.94, 4.199, 4.086], [5.125, 3.206, 9.959], [8.799, 6.302, 11.07], [3.815, 10.145, 7.638], [8.901, 9.26, 9.95], [4.174, 10.379, 4.616]], "H": [[4.063, 6.531, 0.075], [4.297, 5.037, 8.246], [11.039, 7.953, 11.076], [0.24, 5.881, 10.118], [10.863, 10.997, 2.523], [1.754, 6.206, 8.29]], "N": [[6.036, 5.118, 1.249], [6.586, 5.858, 8.879], [0.965, 3.943, 3.395], [10.561, 5.888, 3.019], [9.604, 4.035, 7.704], [3.754, 4.908, 5.732], [1.095, 0.403, 8.24], [1.475, 2.026, 1.703], [10.824, 3.965, 0.781], [9.021, 1.056, 9.026], [3.865, 9.053, 10.576], [2.249, 10.733, 2.769], [9.086, 10.932, 3.997], [9.457, 8.655, 1.976], [6.426, 2.206, 0.985], [8.504, 4.858, 5.357], [6.136, 6.564, 6.024], [8.636, 1.973, 5.968]], "Si": [[3.801, 9.887, 2.843], [8.347, 2.314, 1.209], [8.813, 9.524, 5.075], [5.138, 3.688, 0.734], [1.385, 0.598, 9.9], [5.205, 2.423, 4.341], [9.416, 11.031, 10.474], [0.32, 10.417, 7.017], [2.744, 3.375, 5.977], [9.443, 7.23, 3.204], [9.58, 8.072, 0.232], [3.947, 8.692, 8.839], [9.329, 10.383, 2.368], [3.718, 2.24, 9.278], [6.388, 1.781, 10.253], [5.617, 4.456, 8.616], [0.828, 5.483, 4.216], [6.71, 7.126, 7.621], [9.559, 8.71, 8.134], [1.065, 0.373, 1.676], [6.939, 9.182, 10.087], [0.92, 2.786, 0.208], [6.086, 9.033, 2.182], [0.407, 4.457, 7.34], [6.009, 10.716, 4.912], [6.442, 0.715, 1.965], [4.941, 5.11, 2.728], [2.045, 7.61, 7.854], [3.144, 9.528, 5.937], [8.4, 0.657, 7.239], [7.763, 4.628, 3.77], [5.454, 2.043, 6.651], [2.639, 0.498, 7.374], [7.244, 6.385, 1.171], [10.213, 5.048, 10.633], [10.553, 4.172, 2.517], [4.417, 10.699, 10.887], [8.391, 1.533, 4.252], [8.526, 2.576, 9.83], [2.676, 0.474, 4.377], [3.087, 6.343, 4.834], [9.368, 6.25, 6.05], [0.427, 7.665, 5.921], [2.409, 3.089, 2.791], [4.544, 7.837, 0.574], [8.317, 3.617, 6.571], [6.294, 7.29, 4.385], [8.272, 5.893, 9.233], [5.531, 4.881, 5.789], [5.618, 10.423, 8.043]]}}, "run_times": ["melt and quenches on learned NEPs in LAMMPS, and an anneal on PET-MAD-S 1.6, 6 runs (103 to 106 atoms): 2,442 to 6,122 s each on 4 vCPUs (AMD EPYC, Intel Xeon).", "r²SCAN+rVV10 relaxation in VASP, 5 runs (103 to 106 atoms): 275 to 820 s each on 16 vCPUs (AMD EPYC, Intel Xeon).", "r²SCAN response to a field in VASP, 3 runs (103 to 106 atoms): 947 to 2,334 s each on 16 vCPUs (AMD EPYC).", "r²SCAN+rVV10 force constants in VASP, 3 runs (103 to 106 atoms): 344 to 844 s each on 16 vCPUs (AMD EPYC, Intel Xeon).", "r²SCAN+rVV10 elastic constants in VASP, 5 runs (103 to 106 atoms): 440 to 876 s each on 16 vCPUs (AMD EPYC, Intel Xeon).", "HSE06 levels in VASP, 3 runs (103 to 106 atoms): 63 to 235 s each on 16 vCPUs (AMD EPYC, Intel Xeon).", "r²SCAN optical spectrum in VASP, 3 runs (103 to 106 atoms): 256 to 356 s each on 16 vCPUs (AMD EPYC).", "r²SCAN response to a field in VASP (again, by damped steps, as the Born charges had missed their sum rule), 2 runs (103 to 106 atoms): 1,884 to 3,935 s each on 16 vCPUs (AMD EPYC)."]}